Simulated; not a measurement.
{"formula": "Fe6Al2B", "space_group": "P-62m", "property": "surface energy and work function", "of": {"face": "(0 0 0 1)", "terminations": ["Fe3Al2, with Fe3B at 1.45 Å beneath it as cut", "Fe3B, with Fe3Al2 at 1.45 Å beneath it as cut"]}, "method": {"name": "r²SCAN on a slab", "program": "dft", "known_error": "In our r²SCAN tests on four faces of Fe and Ni, work functions were 0.25 to 1.0 eV too low, and Fe's mean surface energy matched measurement; other magnets' are untested."}, "notes": ["The slab was started in the crystal's magnetic order, and no other was tried at the face.", "The surface stress is rough: in our test on one face of a metal, it went from 0.8 to 1.9 N/m with the mesh and the thickness.", "The moments are sizes, for each element's outermost atoms, however deep those lie. Each is within a sphere whose radius is about 0.4 of its atom's shortest bond, so a change in that bond at the face changes the value by that alone.", "The cut breaks 41.8 Fe–Fe (2.51 to 2.95 Å), 16.7 Fe–Al (2.52 Å), 8.4 Fe–B (2.11 Å) and 5.6 Al–Al (2.89 Å) bonds per nm², for the two new faces together.", "The slab's two sides differ, so its energy and stress are their means, and any pair of numbers is in the order of the terminations.", "The slab is bare and stoichiometric. A learned potential (PET-OMat) chose its cut and starting positions, from which r²SCAN relaxed it, with its middle held. A reconstruction may have been missed, and no other thickness was tried.", "The remaining notes are on the crystal's structure and ground state.", "r²SCAN puts the magnetic metals Cr, Fe and Co too low in energy beside many of their compounds, so one that has been made can seem unstable, most of all where that element is among its competing phases.", "r²SCAN can give a metal moments that are too large, or that the real one lacks, and can choose the wrong order."], "values": {"mean_surface_energy_J_per_m2": 2.4, "work_function_eV": [4.14, 3.78], "mean_tensile_surface_stress_averaged_over_directions_N_per_m": 1.2, "outer_atoms_move_out_from_slab_middle_A": [{"Fe": -0.26, "Al": 0.18}, {"Fe": -0.06, "B": -0.05}], "moment_within_spheres_of_topmost_atoms_μB": [{"Fe": 2.54}, {"Fe": 2.89}], "their_moment_within_spheres_in_the_crystal_μB": [{"Fe": 2.44}, {"Fe": 2.62}]}, "structure": {"cell": {"a": 6.435, "c": 2.892}, "sites": [["Fe", "3f", 0.2391, 0, 0], ["Fe", "3g", 0.6386, 0, 0.5], ["Al", "2c", "1/3", "2/3", 0], ["B", "1b", 0, 0, 0.5]], "relaxed_in": "r²SCAN", "starting_structure": "a calculated one from the Alexandria database", "slab": {"atoms": 36, "thickness_A": 11.6, "surface_cell": {"a": 6.43, "b": 6.43, "gamma": 120.0}}}, "ground_state": {"method": "r²SCAN", "program": "dft", "energy_above_hull_meV_per_atom": 64, "magnetic_order": "ferromagnetic"}, "run_times": {"this_property": ["The learned potential PET-OMat, first guess at the structure, which DFT may not use (9 atoms): 9 s on 4 vCPUs (Intel Xeon).", "The learned potential PET-OMat, screening and relaxations of candidate slabs, 3 runs (at most 96 atoms): from 31 s (1 face) to 4.5 min (9 faces) on 16 vCPUs, summing to 6.5 min.", "r²SCAN relaxation in a fixed cell (18 atoms, 78 k-points, spin-polarised, cell with vacuum, 5 steps): 1.7 min on 4 vCPUs (AMD EPYC 9R45).", "r²SCAN single point, 3 runs (spin-polarised): from 2.0 min (9 atoms, 1,995 k-points) to 4.6 min (18 atoms, 171 k-points, cell with vacuum) on 4 vCPUs, summing to 9.4 min.", "r²SCAN relaxation in a fixed cell, 3 runs (36 atoms, spin-polarised, cell with vacuum): from 33 s (36 k-points, 5 steps) to 1.9 min (52 k-points, 6 steps) on 16 vCPUs (AMD EPYC), summing to 4.2 min.", "r²SCAN single point, 4 runs (spin-polarised): from 16 s (9 atoms, 1,863 k-points) to 85 s (36 atoms, 95 k-points, cell with vacuum) on 16 vCPUs (AMD EPYC), summing to 3.9 min.", "Together these used 4.6 vCPU-hours.", "These runs were for 4 cuts of its faces together."]}}